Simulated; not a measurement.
{"formula": "Ti4Ta2C3S3", "space_group": "C2/c", "property": "relaxed structure and formation energy", "method": {"name": "r²SCAN", "program": "dft", "known_error": "On compounds other than oxides and halides in our tests, it missed measured formation enthalpies by 0.06 eV per atom and volumes by 1.6% on average. Its competing phases and elements may have used any of our builds. Put on one zero, their energies agreed within 0.13 meV per atom in nine of ten, but about one magnetic run in fifty ended in another state."}, "notes": ["A learned potential took the relaxation's first steps, and DFT finished it. No distortion of lower symmetry was looked for, except any that an order of spins or orbitals brings, so the crystal may be unstable against one.", "The values with spin–orbit coupling rest on a further run, with no atom moved. All the others leave it out.", "The hull is built from a list of measured and predicted phases of these elements, in the same method. Most of those were relaxed by a learned potential and then loosely by DFT, which in a few left the potential's cell as it was.", "In our tests the cohesive energies of 22 transition metals missed by 0.4 eV per atom on average, and a compound carries its elements' errors in proportion.", "The states at the Fermi level are averaged over about 0.1 eV.", "A label such as Ti1 counts that element's sites, in the structure's order.", "Our list of phases has no other structure of this formula, so none was compared."], "values": {"formation_energy_eV_per_atom": -1.273, "energy_above_hull_meV_per_atom": 0, "cohesive_energy_eV_per_atom": 6.8, "band_gap_eV": 0.0, "states_at_fermi_level_per_eV_per_atom": 0.37, "unenhanced_sommerfeld_coefficient_mJ_per_K2_per_mol_of_atoms": 0.87, "density_g_per_cm3": 7.38, "volume_Å3_per_atom": 12.85, "magnetic_order": "none", "formation_energy_with_spin_orbit_eV_per_atom": -1.27, "band_gap_with_spin_orbit_eV": 0.0, "states_at_fermi_level_with_spin_orbit_per_eV_per_atom": 0.37, "dimensions_of_bonding": 3, "is_polar": false, "nearest_neighbours_Å": {"Ti–C": 2.14, "Ta–C": 2.15, "Ti–S": 2.52}, "neighbours": {"Ti1 and Ti2": "3 C at 2.14 to 2.18 Å, 3 S at 2.52 to 2.55 Å, 6 Ti (2 at 2.87 to 2.88 and 4 at 3.22 to 3.43 Å) and 4 Ta at 2.88 to 3.28 Å [TiC₃S₃ octahedron, angles 79 to 97°]", "Ta": "3 C (1 at 2.15 and 2 at 2.18 Å), 3 S (2 at 2.57 and 1 at 2.59 Å), 8 Ti (2 at 2.88, 4 at 3.23 and 2 at 3.28 Å) and 2 Ta at 2.89 and 3.47 Å [TaC₃S₃ octahedron, angles 79 to 97°]", "C1": "2 Ta at 2.15 Å and 4 Ti at 2.18 Å", "C2": "4 Ti (2 at 2.14 and 2 at 2.18 Å) and 2 Ta at 2.18 Å", "S1 and S2": "4 Ti at 2.52 to 2.55 Å and 2 Ta at 2.57 to 2.59 Å"}, "lowest_mixture_of_other_formulas": [{"formula": "Ti2CS", "space_group": "P6_3/mmc", "share_of_atoms": 0.636, "formation_energy_eV_per_atom": -1.427, "structure_is_from": "the Materials Project"}, {"formula": "Ta4C3", "space_group": "R-3m", "share_of_atoms": 0.212, "formation_energy_eV_per_atom": -0.715, "structure_is_from": "our own calculations"}, {"formula": "TiTa3S6", "space_group": "P6_322", "share_of_atoms": 0.151, "formation_energy_eV_per_atom": -1.408, "structure_is_by_analogy": true}], "energy_above_that_mixture_meV_per_atom": 0}, "structure": {"cell": {"a": 9.736, "b": 5.623, "c": 11.722, "beta": 106.08}, "sites": [["Ti", "8f", 0.1158, 0.0791, 0.0976], ["Ti", "8f", 0.2154, 0.0855, 0.4023], ["Ta", "8f", 0.0532, 0.4148, 0.904], ["C", "4c", 0.25, 0.25, 0], ["C", "8f", 0.084, 0.2479, 0.5], ["S", "4e", 0, 0.9217, 0.25], ["S", "8f", 0.1692, 0.4142, 0.2501]], "relaxed_in": "r²SCAN", "before_relaxation": {"source": "a calculated one from the Open Quantum Materials Database", "space_group": "C2/c", "cell": {"a": 9.735, "b": 5.621, "c": 11.771, "beta": 106.02}, "sites": [["Ti", "8f", 0.1159, 0.0792, 0.0977], ["Ti", "8f", 0.2153, 0.0858, 0.4021], ["Ta", "8f", 0.053, 0.4146, 0.9029], ["C", "4c", 0.25, 0.25, 0], ["C", "8f", 0.0836, 0.249, 0.5], ["S", "4e", 0, 0.9231, 0.25], ["S", "8f", 0.1697, 0.4138, 0.25]]}}, "notes_on_the_results": {"notes": ["Through its 3 C and 3 S, each Ti shares a face with 1 Ti, edges with 5 Ti and 4 Ta, and corners with 5 Ti (Ti–C/S–Ti 137 to 180°) and 4 Ta. Through its 3 C and 3 S, Ta shares a face with 1 Ta, edges with 8 Ti and 1 Ta, and corners with 8 Ti and 1 Ta (Ta–C–Ta 180°).", "The formation energy is relative to ω-Ti (lower in r²SCAN than its usual form), bcc Ta, graphite and orthorhombic S₈.", "No lower state came from starting with parallel or opposed spins."]}, "run_times": {"relaxation_and_ground_state": ["The learned potential PET-MAD, first guess at the structure, which DFT may not use (24 atoms): 11 s on 4 vCPUs (AMD EPYC).", "r²SCAN single point (24 atoms, 32 k-points, spin-polarised): 20 s on 4 vCPUs (AMD EPYC).", "r²SCAN single point, 11 runs: from 11 s (24 atoms, 120 k-points, light settings) to 34 s (48 atoms, 60 k-points, spin-polarised, light settings) on 16 vCPUs (AMD EPYC), summing to 3.6 min.", "r²SCAN relaxation, 2 runs (24 atoms): 22 s (144 k-points, 5 steps) and 43 s (288 k-points, 4 steps) on 16 vCPUs (AMD EPYC).", "r²SCAN single point with band energies (24 atoms, 144 k-points, bands at 219 k-points): 40 s on 16 vCPUs (AMD EPYC).", "r²SCAN single point with density of states (24 atoms, 64 k-points, 512-point k-mesh for the density of states): 19 s on 16 vCPUs (AMD EPYC).", "r²SCAN+SOC single point with density of states (24 atoms, 64 k-points, 512-point k-mesh for the density of states): 86 s on 16 vCPUs (AMD EPYC).", "Together these used 1.9 vCPU-hours."]}}